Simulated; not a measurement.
{"formula": "Tl4PuSe4", "space_group": "C2/m", "property": "relaxed structure and formation energy", "method": {"name": "r²SCAN+rVV10", "program": "dft", "known_error": "On compounds of Pa to Cm in our tests, with or without rVV10, it missed over 50 measured formation enthalpies by 0.07 to 0.08 eV per atom and 147 volumes by 2.2% on average."}, "notes": ["A learned potential took the relaxation's first steps, and DFT finished it. No distortion of lower symmetry was looked for, except any that an order of spins or orbitals brings, so the crystal may be unstable against one.", "The values with spin–orbit coupling rest on a further run, with no atom moved and the spins started along c. All the others leave it out. With Pa to Cm we haven't tested the coupling's effect on the formation energy against measurement, and it can differ much between functionals and between programs.", "The hull is built from a list of measured and predicted phases of these elements, in the same method. Most of those were relaxed by a learned potential and then loosely by DFT, which in a few left the potential's cell as it was.", "In our tests the cohesive energies of Th to Cm missed by up to 1 eV per atom.", "Without spin–orbit coupling, which lowers free atoms of Tl, Pb, Bi and Po, the cohesive energy is too high.", "The density takes Pu's mass number as 244.", "A label such as Tl1 counts that element's sites, in the structure's order.", "Our list of phases has no other structure of this formula, so none was compared.", "A partly filled 5f shell has several states in r²SCAN, and a calculation can end in one that is up to 0.1 eV per atom above the lowest, with another gap and another ranking of the magnetic orders.", "The moments on plutonium are the spins alone, without the orbital moment, which opposes the spin and is usually as large or larger. The real moments on plutonium, and their order, may be quite different, or they may vanish. With five 5f electrons plutonium's real moment is about 1 μB at most, and with six it is zero, so a larger spin here doesn't mean a larger real moment.", "Plutonium has no stable isotope, so this crystal is radioactive.", "r²SCAN+rVV10 can choose the wrong magnetic order, or give one to a crystal that really has none."], "caution": "Some of these results are doubtful; see the notes after them.", "structure": {"cell": {"a": 13.998, "b": 4.27, "c": 10.565, "beta": 120.98}, "sites": [["Tl", "4i", 0.1866, 0, 0.7589], ["Tl", "4i", 0.4215, 0, 0.5999], ["Pu", "2a", 0, 0, 0], ["Se", "4i", 0.1725, 0, 0.2955], ["Se", "4i", 0.3927, 0, 0.0583]], "relaxed_in": "r²SCAN+rVV10", "before_relaxation": {"source": "a calculated one from the Alexandria database", "space_group": "C2/m", "cell": {"a": 14.621, "b": 4.307, "c": 10.689, "beta": 120.4}, "sites": [["Tl", "4i", 0.1977, 0, 0.7754], ["Tl", "4i", 0.4154, 0, 0.6014], ["Pu", "2a", 0, 0, 0], ["Se", "4i", 0.1704, 0, 0.2873], ["Se", "4i", 0.4023, 0, 0.0675]]}}, "values": {"formation_energy_eV_per_atom": -0.865, "energy_above_hull_meV_per_atom": 0, "cohesive_energy_eV_per_atom": 3.52, "band_gap_eV": 0.19, "gap_is_direct": false, "least_direct_gap_eV": 0.5, "density_g_per_cm3": 8.45, "volume_Å3_per_atom": 30.08, "magnetic_order": "ferromagnetic", "kind_of_order_is_decided_in_this_method": false, "net_moment_μB_per_formula_unit": 4.0, "formation_energy_with_spin_orbit_eV_per_atom": -0.819, "band_gap_with_spin_orbit_eV": 0.19, "dimensions_of_bonding": 3, "is_polar": false, "nearest_neighbours_Å": {"Pu–Se": 2.8, "Tl–Se": 2.99}, "neighbours": {"Tl1": "5 Se (1 at 2.99, 2 at 3.15 and 2 at 3.43 Å)", "Tl2": "4 Se (2 at 3.00, 1 at 3.18 and 1 at 3.31 Å) and 5 Tl (1 at 3.75, 2 at 3.84 and 2 at 3.91 Å)", "Pu": "6 Se (2 at 2.80 and 4 at 2.85 Å) [PuSe₆ octahedron, angles 83 to 97°]", "Se1": "1 Pu at 2.80 Å and 5 Tl (2 at 3.00, 2 at 3.15 and 1 at 3.31 Å)", "Se2": "2 Pu at 2.85 Å and 4 Tl (1 at 2.99, 1 at 3.18 and 2 at 3.43 Å)"}, "lowest_mixture_of_other_formulas": [{"formula": "Tl5Se3", "space_group": "P4/n", "share_of_atoms": 0.444, "formation_energy_eV_per_atom": -0.415, "structure_is_from": "the Materials Project"}, {"formula": "TlPuSe2", "space_group": "R-3m", "share_of_atoms": 0.444, "formation_energy_eV_per_atom": -1.394, "structure_is_from": "Alexandria"}, {"formula": "TlSe", "space_group": "I4/mcm", "share_of_atoms": 0.111, "formation_energy_eV_per_atom": -0.371, "structure_is_from": "the Materials Project"}], "energy_above_that_mixture_meV_per_atom": -20}, "notes_on_the_results": {"notes": ["Through its 5 Se, Tl1 shares edges with 5 Tl and 3 Pu, and corners with 7 Tl (Tl–Se–Tl 71 to 169°) and 2 Pu. Through its 4 Se, Tl2 shares edges with 3 Tl and 2 Pu, and corners with 9 Tl (Tl–Se–Tl 71 to 169°) and 1 Pu. Through its 6 Se, Pu shares edges with 10 Tl and 2 Pu, and corners with 6 Tl.", "The strongest bonds, judged by their lengths, form a three-dimensional network, which would be layers without the Tl–Se bonds of 3.43 Å or more.", "The formation energy is relative to hcp Tl, distorted δ-Pu (not its usual form, antiferromagnetic in r²SCAN+rVV10, unlike the real metal) and trigonal Se.", "The magnetic order is undecided, since the lowest states are too close to rank with confidence.", "The gap depends on the order: in r²SCAN+rVV10 and on the same k-points, another state, with opposed spins and no net moment, has a gap that is 0.06 eV wider.", "The band gap is indirect, from Γ to the zone-boundary point k = (0.5, 0.5, 0). Both edges of the gap belong to the majority spin. The least direct gap within one spin lies at the zone-boundary point k = (0, 0, 0.5). r²SCAN puts the filled 5f levels of plutonium too high and the empty ones too low, so the real gap may be much wider than r²SCAN's. Here k is in the reciprocal axes of the conventional cell.", "Spin–orbit coupling changes the gap by at most a third, and on average narrows the direct gaps by under a third of the least one, so the bands are taken not to be inverted by it."]}, "run_times": {"relaxation_and_ground_state": ["The learned potential PET-OMat, first guess at the structure, which DFT may not use (9 atoms): 8 s on 4 vCPUs (AMD EPYC).", "r²SCAN+rVV10 single point (9 atoms, 36 k-points, spin-polarised): 3.0 min on 4 vCPUs (Intel Xeon).", "r²SCAN+rVV10 single point, 10 runs (spin-polarised): from 12 s (9 atoms, 100 k-points, light settings) to 3.1 min (36 atoms, 36 k-points, light settings) on 16 vCPUs, summing to 7.2 min.", "r²SCAN+rVV10 relaxation, 5 runs (spin-polarised): from 1.7 min (9 atoms, 192 k-points, 2 steps) to 49 min (36 atoms, 48 k-points, 10 steps) on 16 vCPUs (Intel Xeon), summing to 67 min.", "r²SCAN+rVV10 single point with band energies, 4 runs (9 atoms, spin-polarised): from 18 s (48 k-points, bands at 15 k-points) to 80 s (192 k-points, bands at 41 k-points) on 16 vCPUs, summing to 3.7 min.", "r²SCAN+rVV10+SOC single point with band energies, 2 runs (9 atoms, 48 k-points): 1.9 min (bands at 15 k-points) and 4.2 min (with a search for the band edges over many further k-points) on 16 vCPUs.", "Together these used 23 vCPU-hours."]}}